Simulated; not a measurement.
{"formula": "NaSr3TaO6", "space_group": "R-3c", "property": "quasiparticle band gap", "method": {"name": "G₀W₀ from r²SCAN, without phonons or spin–orbit coupling, but for the values that name the coupling", "program": "dft", "known_error": "In our tests on 47 oxides of early transition metals, G₀W₀ from r²SCAN was nearly always too wide: by 0.3 eV on average against ten band gaps, and by 1.2 against 37 edges of absorption. With Ti, V or Cr that is probably partly because our basis is incomplete."}, "notes": ["For the gap with spin–orbit coupling, each band edge is moved as the coupling moves it in r²SCAN.", "Excitons absorb light below this gap: by some tens of meV in a covalent semiconductor, by up to several tenths of an eV in an oxide, and by 1 to 4 eV where molecular ions or separate groups, such as NO₂⁻ or VO₄³⁻, hold them.", "The DFT code gives the quasiparticle levels, and our own scripts extrapolate them in plane waves and k-points and interpolate them onto a denser mesh of k-points.", "Coordinates of k are in the reciprocal axes of the conventional cell."], "caution": "Some of these results are doubtful; see the notes after them.", "structure": {"cell": {"a": 9.789, "c": 11.582}, "sites": [["Na", "6a", 0, 0, 0.25], ["Sr", "18e", 0.3509, 0, 0.25], ["Ta", "6b", 0, 0, 0], ["O", "36f", 0.0257, 0.1789, 0.4006]], "relaxed_in": "r²SCAN", "starting_structure": "a calculated one from the Materials Project"}, "values": {"band_gap_eV": 6.19, "gap_type": "direct, or nearly so", "valence_top_at": "zone-boundary point k = (0.5, 0.5, 0)", "conduction_bottom_at": "zone-boundary point k = (0.5, 0.5, 0)", "least_direct_gap_eV": 6.19, "numerical_error_eV": 0.09, "quasiparticle_weight_at_valence_top": 0.76, "quasiparticle_weight_at_conduction_bottom": 0.83, "gap_between_the_same_states_in_r²SCAN_eV": 4.4, "gap_between_the_same_states_with_bare_exchange_eV": 14.2, "band_gap_with_spin_orbit_eV": 6.18, "least_direct_gap_with_spin_orbit_eV": 6.18}, "ground_state": {"method": "r²SCAN", "program": "dft", "energy_above_hull_meV_per_atom": 0, "band_gap_eV": 4.4, "band_gap_with_spin_orbit_eV": 4.38, "magnetic_order": "none"}, "notes_on_the_results": {"notes": ["Other k-points, in another valley or along a flat band, lie so near an edge in energy that whether the gap is direct is too close to tell. Taken at face value, the valence band is 0.03 eV lower at the zone-boundary point k = (0, 1, 0.5) than at the zone-boundary point k = (0.5, 0.5, 0).", "On 16 k-points, with the screening and the empty bands cut off at 100 eV, G₀W₀'s gap is an unconverged 5.75 eV. Extrapolating the mesh, from 8 and 16 points, changes that by 0.00 eV. Extrapolating the basis, by runs with harder PAW files and cutoffs of up to 260 eV on a coarser mesh, and by a remainder that is fitted to higher cutoffs in small cells, changes it by +0.44 eV. The numerical error is about ±0.09 eV, mostly from the basis.", "Spin–orbit coupling changes r²SCAN's gap by under 0.02 eV."]}, "run_times": {"this_property": ["G₀W₀@r²SCAN quasiparticle energies with their ground state, 3 runs (22 atoms): from 22 s (4 k-points, 816 bands, 100 eV screening cutoff) to 57 s (2×2×2 k-mesh, 816 bands, 100 eV screening cutoff) on 4 vCPUs (Intel Xeon), summing to 2.2 min.", "G₀W₀@r²SCAN quasiparticle energies with their ground state, 2 runs (22 atoms): 18 s (4 k-points, 1,644 bands, 165 eV screening cutoff) and 28 s (16 k-points, 816 bands, 100 eV screening cutoff) on 16 vCPUs.", "G₀W₀@r²SCAN quasiparticle energies with their ground state (22 atoms, 4 k-points, 3,152 bands, 260 eV screening cutoff): 64 s on 60 vCPUs (Intel Xeon).", "r²SCAN single point with band energies (22 atoms, 32 k-points, bands at 1 k-point): 13 s on 4 vCPUs (Intel Xeon).", "r²SCAN+SOC single point with band energies (22 atoms, 32 k-points, with a search for the band edges over many further k-points): 16 s on 16 vCPUs (AMD EPYC).", "Together these used 90 vCPU-minutes."]}}